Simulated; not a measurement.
{"formula": "Bi5Ir2O12", "space_group": "C2/m", "property": "altermagnetism and spin splitting", "method": {"name": "r²SCAN", "program": "dft", "known_error": "Its classing of a given order agreed with a second analysis for all 137 antiferromagnets in our tests, so it is as sure as the calculated order and structure."}, "notes": ["These values belong to the calculated collinear order, which may well not be the real one, and another order would have others.", "The values leave out spin–orbit coupling.", "The remaining notes are on the crystal's structure and ground state.", "Without a U, r²SCAN can turn an insulating oxide or halide with moments into a metal.", "r²SCAN can give a metal moments that are too large, or that the real one lacks, and can choose the wrong order."], "caution": "The crystal's structure or ground state is in some doubt; see the notes after the results.", "values": {"is_altermagnet": false, "largest_spin_moment_within_a_sphere_μB": 0.25}, "structure": {"cell": {"a": 12.683, "b": 6.151, "c": 7.362, "beta": 106.81}, "sites": [["Bi", "2a", 0, 0, 0], ["Bi", "4i", 0.3013, 0, 0.1447], ["Bi", "4i", 0.3041, 0, 0.6653], ["Ir", "4h", 0, 0.2477, 0.5], ["O", "4i", 0.0021, 0, 0.3296], ["O", "4i", 0.4966, 0, 0.6748], ["O", "8j", 0.1533, 0.2458, 0.0842], ["O", "8j", 0.1617, 0.2646, 0.5854]], "relaxed_in": "r²SCAN", "starting_structure": "a calculated one from the Alexandria database"}, "ground_state": {"method": "r²SCAN", "program": "dft", "energy_above_hull_meV_per_atom": 47, "magnetic_order": "antiferromagnetic"}, "notes_on_the_results": {"notes": ["In the calculated order, spins are parallel out to 3.05 Å, and opposed in all of the Ir–Ir pairs at 3.10 Å. The real crystal's pattern can be another.", "It isn't an altermagnet, since a translation takes one spin's atoms to the other's, which makes the two spins' bands the same at every k-point. None of the orders that were searched is one.", "The remaining notes are on the crystal's structure and ground state.", "Spin–orbit coupling takes the ground state's density of states at the Fermi level from 0.24 to 0.31 per eV per atom.", "The moments vanish in a run with spin–orbit coupling, so the magnetic order that is given may exist only without it."]}}